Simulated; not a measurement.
{"formula": "Ca5Ag4Ga", "space_group": "P4/mmm", "property": "plasma frequency and Fermi velocity", "method": {"name": "r²SCAN", "program": "The DFT code and BoltzTraP2 26.3.1", "known_error": "In our tests on 28 metals, its plasma frequencies missed the measured ones by 13% in the median and were mostly too high, most of all in the magnets Fe and FeSn, at 1.7 and 2.6 times the measured."}, "notes": ["BoltzTraP2 interpolated the bands from 240 irreducible k-points. The sums over the Fermi surface are at 300 K, without spin–orbit coupling. The plasma frequency is Drude's, unscreened. All electrons are taken to have one mean free path λ, which isn't calculated. Correlations that make electrons heavier are left out."], "structure": {"cell": {"a": 3.642, "c": 18.756}, "sites": [["Ca", "1a", 0, 0, 0], ["Ca", "2g", 0, 0, 0.2], ["Ca", "2g", 0, 0, 0.4021], ["Ag", "2h", 0.5, 0.5, 0.0993], ["Ag", "2h", 0.5, 0.5, 0.3008], ["Ga", "1d", 0.5, 0.5, 0.5]], "relaxed_in": "r²SCAN", "starting_structure": "a calculated one from the Alexandria database"}, "values": {"plasma_frequency_eV": 5.25, "rms_fermi_velocity_1e5_m_per_s": 6.64, "resistivity_times_mean_free_path_1e-16_ohm_m2": 13.3, "lowest_plasma_frequency_eV": 4.41, "highest_plasma_frequency_eV": 5.62, "resistivity_times_mean_free_path_along_best_axis_1e-16_ohm_m2": 11.2, "resistivity_times_mean_free_path_along_worst_axis_1e-16_ohm_m2": 21.4}, "ground_state": {"method": "r²SCAN", "program": "dft", "energy_above_hull_meV_per_atom": 34, "magnetic_order": "none"}, "notes_on_the_results": {"notes": ["The plasma frequency is 5.62 eV in the ab plane and 4.41 along c, with a root mean square of 5.25. On their own k-mesh, these sums have 0.59 states per eV and atom at the Fermi level.", "The resistivity times λ is 11.2 × 10⁻¹⁶ Ω m² in the ab plane and 21.4 along c, with a harmonic mean of 13.3."]}, "run_times": {"this_property": ["r²SCAN single point with band energies (10 atoms, 256 k-points, bands at 45 k-points): 27 s on 4 vCPUs (AMD EPYC).", "r²SCAN single point with band energies, 4 runs (10 atoms, 256 k-points): from 12 s (bands at 240 k-points) to 20 s (bands at 320 k-points) on 16 vCPUs (AMD EPYC), summing to 69 s.", "BoltzTraP2, band interpolation and Boltzmann transport, 3 runs (10 atoms, 9 bands): from 16 s (45 irreducible k-points) to 25 s (108 irreducible k-points) on 4 vCPUs (AMD EPYC), summing to 60 s.", "Together these used 24 vCPU-minutes."]}}